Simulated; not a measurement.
{"formula": "Y3Al5O12", "space_group": "Ia-3d", "property": "relaxed structure and ground state", "method": {"name": "r²SCAN", "program": "VASP 6.6.1", "in_general": "The crystal is relaxed with density functional theory in VASP, a plane-wave PAW code, using r²SCAN, a meta-GGA functional, with spin. DFT starts from a learned potential's guess (PET-MAD or PET-OMat) where that lies near the starting structure, and from the starting structure too where the guess goes far. A few collinear magnetic orders are tried wherever a moment survives, and the relaxation keeps the starting symmetry unless such an order lowers it. All this is at 0 K, for perfectly ordered crystals, without zero-point energy, spin–orbit coupling, a Hubbard U or long-range dispersion forces. VASP gives the energies, forces and stresses, and our own optimiser moves the atoms and the cell, with the stress corrected for the finite cutoff."}, "values": {"volume_Å3_per_atom": 10.82, "density_g_per_cm3": 4.55, "formation_energy_eV_per_atom": -3.589, "cohesive_energy_eV_per_atom": 6.79, "band_gap_eV": 5.1, "least_direct_gap_eV": 5.1, "magnetic_order": "none"}, "structure": {"cell": {"a": 12.009}, "sites": [["Y", "24c", 0.125, 0, 0.25], ["Al", "16a", 0, 0, 0], ["Al", "24d", 0.375, 0, 0.25], ["O", "96h", 0.0307, 0.0503, 0.6489]], "relaxed_in": "r²SCAN", "starting_structure": "a measured one from the Crystallography Open Database", "before_relaxation": {"space_group": "Ia-3d", "cell": {"a": 12}, "sites": [["Y", "24c", 0.125, 0, 0.25], ["Al", "16a", 0, 0, 0], ["Al", "24d", 0.375, 0, 0.25], ["O", "96h", 0.0303, 0.0506, 0.6488]]}}, "measured": ["Measured at an unlisted temperature: a = 12.000 Å (Dobrzycki et al., Inorganic Chemistry, 2004; COD 4312143). The relaxed volume is 0.2% larger. In the measured cell, the relaxed fractional coordinates put every atom within 0.01 Å of its measured place."], "notes_on_the_results": {"notes": ["Relaxed Y₃Al₅O₁₂: space group Ia-3d, 80 atoms in the primitive cell, 10.82 Å³ per atom, 4.55 g/cm³", "Neighbours: Y has 8 O (4 at 2.31 and 4 at 2.44 Å). Al1 has 6 O at 1.92 Å [AlO₆ octahedron, angles 87 to 93°]. Al2 has 4 O at 1.77 Å [AlO₄ tetrahedron, angles 100 to 114°]. O has 2 Al at 1.77 and 1.92 Å (131° apart) and 2 Y at 2.31 and 2.44 Å. The shortest Y–Al distance is 3.00 Å, Al–Al 3.36 Å and Y–Y 3.68 Å.", "Formation energy: −3.589 eV per atom, from hcp Y (space group P6_3/mmc, ferromagnetic in r²SCAN, unlike the real metal; the moments lower it by about 40 meV per atom), fcc Al (space group Fm-3m) and O₂ molecules.", "Magnetism: no moments survive from a start with parallel spins.", "Band gap (r²SCAN): 5.10 eV, direct, at Γ."]}, "run_times": {"this_calculation": ["The learned potential PET-MAD, first guess at the structure, which DFT may not use (80 atoms): 15 s on 4 vCPUs (AMD EPYC).", "VASP, r²SCAN single point (80 atoms, 2×2×2 k-mesh, spin-polarised, light settings): 46 min on 4 vCPUs (AMD EPYC).", "VASP, r²SCAN single point (80 atoms, 3×3×3 k-mesh): 8.6 min on 16 vCPUs (Intel Xeon).", "The learned potential PET-OMat, finite-difference Hessian to precondition DFT's relaxation (80 atoms): 18 s on 4 vCPUs (AMD EPYC).", "VASP, r²SCAN relaxation (80 atoms, 2×2×2 k-mesh, 2 steps): 17 min on 16 vCPUs (AMD EPYC).", "VASP, r²SCAN single point with band energies (80 atoms, 3×3×3 k-mesh, bands at 10 k-points): 18 min on 16 vCPUs (Intel Xeon).", "Together these used 15 vCPU-hours."]}}